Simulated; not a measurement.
{"formula": "Ca3As2F", "space_group": "C2/c", "property": "Bader charges", "method": {"name": "r²SCAN, with Bader's analysis of the density", "program": "our DFT code", "known_error": "In our tests on over 100 crystals, our DFT code's and VASP's mean charges of an element differed by 0.01 e in the median, and by about 0.3 e at most, in perchlorates, where our DFT code's match a calculation with all the electrons."}, "notes": ["Sites are numbered by element in the order of the structure's list, and are given only where an element's atoms differ by 0.05 e or more.", "A Bader charge is not an oxidation state: in a salt it's usually smaller, and in an alloy it also counts how the atoms share the space.", "Our own script averages the atoms' charges, and gives any maximum of the density on a bond between two like atoms of a non-metal or metalloid to those atoms."], "values": {"mean_charges_e": {"Ca": 1.46, "As": -1.75, "F": -0.88}, "charges_of_unlike_sites_e": {"As1": -1.45, "As2": -2.05}, "mean_basin_volumes_Å3": {"Ca": 14.4, "As": 41.8, "F": 15.0}}, "structure": {"cell": {"a": 6.068, "b": 13.716, "c": 13.84, "beta": 99.65}, "sites": [["Ca", "4e", 0, 0.002, 0.25], ["Ca", "4e", 0, 0.3897, 0.25], ["Ca", "8f", 0.188, 0.3145, 0.8742], ["Ca", "8f", 0.241, 0.086, 0.5194], ["As", "8f", 0.1618, 0.1991, 0.3231], ["As", "8f", 0.2393, 0.1053, 0.9251], ["F", "8f", 0.2139, 0.4968, 0.8359]], "relaxed_in": "r²SCAN", "starting_structure": "a calculated one from the Alexandria database"}, "ground_state": {"method": "r²SCAN", "program": "our DFT code", "energy_above_hull_meV_per_atom": 66, "magnetic_order": "none"}, "notes_on_the_results": {"notes": ["The remaining notes are on the crystal's structure and ground state.", "At its size, the gap in r²SCAN is typically 20 to 40% too narrow, by our tests, and can be under half the real one."]}, "run_times": {"this_property": ["Our DFT code, r²SCAN single point with Bader charges (24 atoms, 80 k-points): 24 s on 16 vCPUs (AMD EPYC)."]}}